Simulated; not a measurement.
{"material": "amorphous SiO₂/largely crystalline HfO₂ with an oxide layer of 75% Sr and 25% Al", "family": "dipole layers between amorphous silica and largely crystalline hafnia", "design": {"dopant": "Al", "codopant": "Sr", "share": 75}, "added_cations_1e14_per_cm2": {"Al": 1.81, "Sr": 5.44}, "method": "Learned potentials made this structure. NEP89 quenched the two films, and PET-MAD relaxed them, and then, with every mass set to 25 u, melted the middle of the stack at 5000 K, held it at 3200 K for 4.5 ps, cooled it to 1400 K in 9 ps and then to 100 K, and relaxed it. r²SCAN at 500 eV (PAW, Γ point, dipole correction) then relaxed it for up to 12 steps, towards 0.12 eV/Å. Atoms tagged 0 stayed where the potentials put them, and those tagged 2 moved as one body. The undoped stacks' and crystalline oxides' values were calculated beforehand in the DFT code, with the same PAW files. A threshold shift is the vacuum step of a blank, which is the same stack with a layer of HfO₂, less this stack's.", "check_against_measurements": "This method missed its check: for six elements, differences between mean shifts were 0.32 V off, where 0.25 was allowed and predicting no change gives 0.44. That supports a large change's direction, and not its size. The other quantities are unchecked. Measured with Al alone, in other stacks: +40 mV for each 10¹⁴/cm² (Suarez-Segovia et al., IEEE Electron Device Letters), and +0.12 V for 0.56 nm of its oxide (Zheng et al., IEEE Transactions on Electron Devices, 2022). Measured with Sr alone, in other stacks: the most negative of five caps of unknown dose (Kirsch et al., Applied Physics Letters, 2008), whose shifts were 0.25 to 0.6 V in size (Sivasubramani et al., VLSI Symposium 2007).", "limits": "There is no silicon channel, gate metal or fixed charge, and the layer was put at the interface by hand. The potentials have no explicit long-range electrostatics. PET-MAD's energies favour large dipoles more than r²SCAN's do, so it probably exaggerates differences between layers. The slab's free faces can set its gap. The melt's height is fixed by an assumed volume for each oxide, which the added thickness mostly repeats.", "note": "This is one small glass. Its step scatters from glass to glass by 0.6 to 1.2 V, depending on the layer, so only the mean of many is a prediction. A state's shares are as the DFT code divides it among the atoms, and another division would give other shares.", "zero_of_the_shifts": "The blank only adds HfO₂ to HfO₂, which should shift nothing, yet its vacuum step lies 0.26 ± 0.05 V from that of the stack with no layer, for an unknown cause. So the zero of these shifts is unsure by about that much, and those from the blank were mostly more negative than the measured ones.", "threshold_shift_of_all_cells_V": {"mean": -0.864, "standard_error": 0.083, "cells": 128, "mean_from_the_stack_with_no_layer": -0.599}, "r2SCAN": {"vacuum_step_hafnia_less_silica_eV": -1.286, "slab_gap_eV": 3.922, "highest_filled_state_shares": {"Si": 0.04, "O": 0.94, "Hf": 0.0, "Sr": 0.02, "Al": 0.0}, "lowest_empty_state_shares": {"Si": 0.0, "O": 0.41, "Hf": 0.59, "Sr": 0.0, "Al": 0.0}, "threshold_shift_V": -1.019, "largest_force_left_eV_per_angstrom": 0.886, "dopants": {"Al": {"effective_coordination_number": 4.2, "oxygen_bond_angstrom": 1.799, "share_of_its_oxygens_on_Si": 0.38, "share_of_its_oxygens_on_Hf": 0.5}, "Sr": {"effective_coordination_number": 4.87, "oxygen_bond_angstrom": 2.515, "share_of_its_oxygens_on_Si": 0.68, "share_of_its_oxygens_on_Hf": 0.41}}, "Si_O_Si_bridges": 41, "oxygens_on_one_Si": 14, "O_O_bonds": 0}, "structure_from_the_learned_potentials": {"cell_angstrom": [10.5, 10.5, 29.0], "elements": "Si O Si Si Si O O Si O O Si O O O O O Si O Si O O O O Si O Si Si O O O O Si O O O Si Si Si O O O Si Si Si Si O Si O O O O O O Si O O Si O O O O O O O O O Si O O Si O O Hf Hf O O O O Hf O Hf O O O O O O O Hf O O O O Hf Hf O O O Hf Hf O O Hf Hf O O O Hf O O O O O O O Hf Hf O Hf O O O O O O O O Hf O Hf O Hf Hf O O Hf O Hf O Hf O Hf Hf O O O Sr Al O O Sr Sr Sr Sr Al Sr O O O O O", "tags": "00010100000110000111010101100011010000111011011010101100001101001110101121222121112211121121222212212221221122112221221111221112121121122122111111111111111111111", "positions_angstrom": [[4.517, 4.554, 6.198], [3.075, 4.313, 6.892], [4.161, 9.939, 6.216], [7.431, 4.585, 12.762], [8.043, 7.101, 6.281], [4.21, 0.79, 10.251], [4.951, 3.144, 5.542], [3.866, 0.668, 8.696], [1.1, 3.578, 8.558], [8.564, 9.489, 8.647], [5.426, 1.963, 6.559], [8.155, 0.958, 10.543], [9.963, 1.671, 12.343], [9.339, 2.092, 8.287], [1.422, 2.11, 6.451], [8.844, 5.83, 5.685], [1.598, 0.598, 7.032], [6.454, 9.947, 13.162], [3.693, 0.93, 11.798], [8.874, 8.954, 11.303], [9.036, 8.365, 6.343], [3.77, 5.838, 11.378], [6.899, 2.22, 7.124], [9.706, 8.625, 12.69], [2.257, 0.732, 8.51], [5.244, 6.332, 11.169], [8.975, 10.081, 10.133], [7.51, 6.721, 7.779], [4.508, 1.939, 7.913], [8.569, 0.456, 6.39], [9.829, 5.894, 14.866], [10.205, 5.774, 13.301], [5.689, 4.797, 7.305], [5.308, 2.654, 18.299], [2.621, 10.382, 5.996], [6.006, 6.187, 8.077], [9.541, 4.578, 6.4], [8.461, 1.982, 6.905], [5.501, 7.908, 11.598], [5.776, 6.153, 9.639], [0.041, 0.096, 10.293], [9.264, 9.726, 7.18], [4.967, 9.085, 15.506], [1.857, 2.819, 16.329], [1.624, 3.633, 7.005], [2.025, 1.163, 11.725], [0.549, 0.545, 11.774], [5.227, 0.574, 5.744], [6.296, 5.391, 12.0], [0.638, 4.596, 6.141], [3.303, 3.589, 16.28], [5.017, 7.252, 7.357], [0.93, 4.758, 13.215], [5.213, 8.999, 12.752], [9.304, 4.631, 8.034], [4.519, 5.859, 5.207], [5.155, 7.275, 5.73], [0.322, 10.137, 7.224], [8.745, 8.659, 13.969], [3.906, 9.952, 12.429], [6.736, 7.377, 5.346], [0.033, 7.245, 12.641], [4.384, 8.617, 5.309], [4.37, 9.854, 7.855], [8.89, 5.242, 12.485], [9.65, 3.342, 10.468], [8.773, 2.243, 11.337], [8.979, 3.137, 5.883], [4.752, 8.209, 14.112], [10.008, 3.449, 8.919], [4.2, 2.204, 12.587], [7.652, 3.017, 12.183], [3.693, 2.882, 22.272], [1.861, 6.361, 19.739], [8.936, 1.471, 21.787], [3.695, 1.51, 23.747], [1.946, 4.0, 21.97], [3.896, 0.086, 19.521], [0.194, 2.886, 22.268], [7.298, 10.465, 20.048], [5.614, 1.2, 19.627], [3.747, 5.364, 19.87], [5.441, 1.472, 21.786], [3.691, 6.77, 23.718], [1.882, 2.384, 17.979], [0.118, 7.809, 20.002], [8.939, 10.311, 17.912], [1.948, 9.257, 21.958], [5.471, 6.5, 19.65], [6.602, 8.858, 15.846], [7.193, 4.33, 23.791], [0.07, 5.268, 19.936], [3.69, 4.328, 23.793], [0.196, 8.14, 22.239], [5.441, 5.478, 23.356], [8.942, 3.997, 21.976], [9.067, 2.291, 18.118], [3.699, 9.566, 23.777], [8.946, 0.216, 23.364], [0.166, 8.996, 18.099], [5.441, 3.998, 21.981], [0.195, 4.33, 23.785], [7.196, 8.137, 22.243], [3.727, 3.916, 18.434], [0.192, 6.77, 23.71], [5.439, 6.725, 21.764], [3.516, 2.626, 20.094], [8.887, 6.443, 19.643], [5.45, 9.255, 21.961], [1.945, 6.73, 21.76], [1.905, 7.595, 18.175], [7.267, 2.895, 16.566], [7.19, 1.512, 23.748], [0.197, 9.568, 23.777], [0.195, 1.511, 23.738], [9.073, 1.071, 19.748], [3.697, 8.137, 22.24], [7.19, 6.77, 23.719], [7.084, 3.824, 18.358], [3.609, 7.842, 20.121], [8.75, 7.722, 18.017], [8.868, 4.974, 18.014], [8.937, 6.726, 21.761], [7.2, 9.567, 23.782], [7.153, 5.344, 19.885], [5.474, 5.15, 17.978], [0.252, 0.012, 19.818], [1.945, 5.478, 23.349], [0.414, 9.792, 12.812], [7.19, 2.884, 22.274], [0.242, 2.556, 20.098], [7.254, 9.123, 18.471], [8.943, 5.478, 23.351], [0.448, 8.57, 16.24], [7.248, 7.845, 20.136], [5.448, 0.216, 23.365], [1.949, 1.474, 21.785], [0.063, 3.836, 18.463], [8.946, 9.255, 21.959], [1.949, 0.216, 23.363], [6.444, 0.433, 17.787], [1.998, 1.116, 19.602], [3.494, 8.891, 18.368], [5.478, 8.107, 18.343], [4.56, 0.125, 15.358], [8.119, 0.765, 15.27], [7.821, 6.512, 15.795], [7.542, 9.795, 14.537], [7.148, 4.437, 14.322], [1.922, 10.187, 17.999], [5.329, 2.412, 14.953], [2.558, 3.966, 11.756], [2.036, 9.98, 15.038], [1.469, 6.28, 16.015], [7.889, 1.231, 16.962], [9.435, 2.987, 14.743], [1.5, 1.728, 15.246], [1.87, 4.951, 18.238], [0.543, 3.819, 16.401], [3.781, 8.414, 16.409], [7.237, 2.592, 20.053]]}, "structure_after_r2SCAN": {"cell_angstrom": [10.5, 10.5, 29.0], "elements": "Si O Si Si Si O O Si O O Si O O O O O Si O Si O O O O Si O Si Si O O O O Si O O O Si Si Si O O O Si Si Si Si O Si O O O O O O Si O O Si O O O O O O O O O Si O O Si O O Hf Hf O O O O Hf O Hf O O O O O O O Hf O O O O Hf Hf O O O Hf Hf O O Hf Hf O O O Hf O O O O O O O Hf Hf O Hf O O O O O O O O Hf O Hf O Hf Hf O O Hf O Hf O Hf O Hf Hf O O O Sr Al O O Sr Sr Sr Sr Al Sr O O O O O", "tags": "00010100000110000111010101100011010000111011011010101100001101001110101121222121112211121121222212212221221122112221221111221112121121122122111111111111111111111", "positions_angstrom": [[4.517, 4.554, 6.198], [3.075, 4.313, 6.892], [4.161, 9.939, 6.216], [7.478, 4.546, 12.761], [8.043, 7.101, 6.281], [4.165, 0.792, 10.264], [4.951, 3.144, 5.542], [3.866, 0.668, 8.696], [1.1, 3.578, 8.558], [8.564, 9.489, 8.647], [5.426, 1.963, 6.559], [8.13, 0.896, 10.558], [9.928, 1.528, 12.364], [9.339, 2.092, 8.287], [1.422, 2.11, 6.451], [8.844, 5.83, 5.685], [1.598, 0.598, 7.032], [6.198, 9.632, 13.238], [3.61, 0.651, 11.816], [8.759, 8.825, 11.257], [9.036, 8.365, 6.343], [3.749, 5.676, 11.177], [6.899, 2.22, 7.124], [9.617, 8.381, 12.586], [2.257, 0.732, 8.51], [5.244, 6.106, 11.122], [8.928, 10.007, 10.151], [7.51, 6.721, 7.779], [4.508, 1.939, 7.913], [8.569, 0.456, 6.39], [10.304, 5.277, 14.453], [10.347, 5.473, 12.832], [5.689, 4.797, 7.305], [4.991, 1.947, 18.185], [2.621, 10.382, 5.996], [6.006, 6.187, 8.077], [9.541, 4.578, 6.4], [8.461, 1.982, 6.905], [5.521, 7.674, 11.526], [5.868, 6.001, 9.627], [-0.001, -0.05, 10.334], [9.264, 9.726, 7.18], [4.705, 8.359, 15.444], [1.58, 2.139, 16.288], [1.624, 3.633, 7.005], [1.969, 0.918, 11.737], [0.476, 0.372, 11.834], [5.227, 0.574, 5.744], [6.162, 5.115, 12.048], [0.638, 4.596, 6.141], [2.966, 3.032, 16.275], [5.017, 7.252, 7.357], [0.911, 4.488, 12.187], [5.032, 8.663, 12.686], [9.304, 4.631, 8.034], [4.519, 5.859, 5.207], [5.155, 7.275, 5.73], [0.322, 10.137, 7.224], [8.607, 8.251, 13.841], [3.774, 9.604, 12.239], [6.736, 7.377, 5.346], [0.08, 7.108, 12.498], [4.384, 8.617, 5.309], [4.37, 9.854, 7.855], [8.781, 5.366, 12.23], [9.627, 3.258, 10.451], [8.796, 2.17, 11.344], [8.979, 3.137, 5.883], [4.474, 7.753, 13.928], [10.008, 3.449, 8.919], [4.155, 1.816, 12.731], [7.74, 2.944, 12.271], [3.395, 2.136, 22.219], [1.565, 5.646, 19.694], [8.638, 0.725, 21.734], [3.397, 0.764, 23.693], [1.648, 3.254, 21.917], [3.614, -0.63, 19.409], [-0.104, 2.139, 22.214], [6.996, 9.756, 20.017], [5.325, 0.515, 19.553], [3.433, 4.649, 19.883], [5.144, 0.725, 21.733], [3.393, 6.023, 23.664], [1.612, 1.665, 17.924], [-0.146, 7.082, 19.962], [8.681, 9.595, 17.902], [1.65, 8.51, 21.905], [5.161, 5.809, 19.595], [6.368, 8.234, 15.722], [6.896, 3.584, 23.738], [-0.226, 4.548, 19.901], [3.392, 3.581, 23.739], [-0.102, 7.394, 22.185], [5.144, 4.732, 23.303], [8.644, 3.251, 21.922], [8.764, 1.59, 18.052], [3.401, 8.82, 23.723], [8.648, -0.531, 23.311], [-0.116, 8.256, 18.124], [5.143, 3.252, 21.927], [-0.102, 3.584, 23.732], [6.898, 7.39, 22.189], [3.414, 3.215, 18.441], [-0.105, 6.024, 23.657], [5.141, 5.979, 21.711], [3.245, 1.876, 20.049], [8.579, 5.699, 19.604], [5.153, 8.508, 21.908], [1.648, 5.983, 21.707], [1.657, 6.876, 18.114], [6.96, 2.244, 16.449], [6.893, 0.766, 23.694], [-0.1, 8.821, 23.723], [-0.103, 0.765, 23.684], [8.786, 0.361, 19.689], [3.4, 7.391, 22.187], [6.893, 6.024, 23.666], [6.742, 3.172, 18.254], [3.326, 7.144, 20.044], [8.489, 7.04, 18.044], [8.589, 4.264, 17.974], [8.64, 5.98, 21.708], [6.902, 8.82, 23.728], [6.839, 4.632, 19.809], [5.095, 4.454, 17.978], [-0.019, -0.707, 19.773], [1.647, 4.732, 23.296], [0.242, 9.608, 12.842], [6.893, 2.137, 22.22], [-0.063, 1.83, 20.036], [6.979, 8.43, 18.446], [8.645, 4.731, 23.298], [0.018, 7.732, 16.247], [6.942, 7.12, 20.089], [5.15, -0.531, 23.312], [1.651, 0.727, 21.732], [-0.24, 3.128, 18.416], [8.648, 8.509, 21.906], [1.651, -0.53, 23.309], [6.215, -0.225, 17.744], [1.723, 0.38, 19.529], [3.233, 8.169, 18.266], [5.203, 7.441, 18.288], [4.173, -0.627, 15.536], [8.005, 0.142, 15.283], [8.512, 6.386, 15.594], [7.323, 9.267, 14.504], [7.438, 4.469, 14.352], [1.628, 9.451, 17.896], [4.816, 1.641, 15.114], [2.765, 3.64, 11.254], [1.675, 9.245, 15.099], [1.631, 5.551, 15.971], [7.638, 0.589, 16.929], [8.92, 2.539, 14.768], [1.451, 1.031, 15.188], [1.566, 4.23, 18.219], [0.231, 3.076, 16.346], [3.551, 7.526, 16.295], [6.927, 1.898, 19.962]]}, "run_times": ["melt and quench of 2 cells with the learned potential PET-MAD, 64 runs (161 atoms): 2,512 to 5,317 s each on 4 vCPUs (AMD EPYC, Intel Xeon).", "r²SCAN relaxation, 128 runs (161 atoms): 124 to 1,238 s each on 16 vCPUs (AMD EPYC, Intel Xeon).", "HSE06 single point, 4 runs (161 atoms): 548 to 778 s each on 16 vCPUs (AMD EPYC, Intel Xeon)."]}